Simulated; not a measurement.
{"formula": "ScZr3Ni2", "space_group": "Pmc2_1", "property": "orbital make-up of the electronic states", "method": {"name": "r²SCAN, with Löwdin's projections of the states", "program": "our DFT code", "known_error": "In our tests on 61 crystals, our DFT code and VASP agreed within 0.05 eV on a centre and 1 point on a share nine times in ten, but another choice of orbitals often changes a share by 10 to 60% of itself, and typically moves a centre by 0.1 eV, or by 0.3 for an early metal's d and 0.7 for a metal's p."}, "notes": ["Our DFT code projects the states on free atoms' orbitals, made orthogonal by Löwdin's method, and our own script averages over energy, so counts and shares are approximate.", "A shell's centre is the mean energy of the middle 80% of its filled states, over all its element's atoms, and its marks are the means around their 10% and 90% points. Its count includes its share of the bonds, so a formally empty shell has one too.", "Energies are from the Fermi level, and states are counted down to −12 eV, or −17 for Sc 3d and Zr 4d. A shell may have gaps between its marks, so its centre is a mean and needn't be a level. Weight in a distant band can pull a mark far out, and the centre too.", "Densities of states are of both spins, and are converged to about 5%, except beside narrow peaks and in dips. Those at the Fermi level are averaged over about 0.1 eV, so beside a steep edge they take in its tail.", "The rest of the states lies in shells that aren't named, such as most elements' outer s, or in no orbital, as between the atoms. Most metals' empty p shells aren't projected on, so their neighbours' counts and shares take in part of that weight.", "The d shell of Sc is wide enough to take in part of the neighbours' states, so its weight in the filled states and at the Fermi level can be too high."], "values": {"filled_shells": {"Sc 3d": {"electrons_per_atom": 1.8, "centre_eV": -1.69, "lower_mark_eV": -3.3, "upper_mark_eV": -0.3}, "Zr 4d": {"electrons_per_atom": 3.2, "centre_eV": -1.87, "lower_mark_eV": -3.6, "upper_mark_eV": -0.4}, "Ni 3d": {"electrons_per_atom": 8.8, "centre_eV": -2.49, "lower_mark_eV": -3.2, "upper_mark_eV": -1.5}}, "states_at_the_fermi_level_per_eV_per_atom": 0.76, "mean_states_per_eV_per_atom_in_ranges_from_the_fermi_level": {"−1.5 to 0 eV": 0.88, "−0.3 to 0 eV": 0.76, "0 to 0.3 eV": 1.16, "0 to 1.5 eV": 1.16}, "shares_at_the_fermi_level_percent": {"Zr 4d": 55, "Ni 3d": 14, "Sc 3d": 14, "the rest": 17}, "states_at_the_fermi_level_per_eV_per_atom_of_its_element": {"Sc 3d": 0.63, "Zr 4d": 0.84, "Ni 3d": 0.33}}, "structure": {"cell": {"a": 3.313, "b": 8.763, "c": 7.918}, "sites": [["Sc", "2a", 0, 0.0764, 0], ["Zr", "2a", 0, 0.2805, 0.3501], ["Zr", "2b", 0.5, 0.2086, 0.664], ["Zr", "2b", 0.5, 0.4385, 0.023], ["Ni", "2a", 0, 0.4178, 0.7472], ["Ni", "2b", 0.5, 0.0687, 0.284]], "relaxed_in": "r²SCAN", "starting_structure": "a calculated one from the Alexandria database"}, "ground_state": {"method": "r²SCAN", "program": "our DFT code", "energy_above_hull_meV_per_atom": 72, "magnetic_order": "none"}, "notes_on_the_results": {"notes": ["Within 1.5 eV of the Fermi level the density of states, per eV and atom and averaged over about 0.1 eV, is highest (1.42) at +1.05 eV. Within 1.5 eV of the Fermi level it is lowest (0.59) at +0.55 eV."]}, "run_times": {"this_property": ["Our DFT code, r²SCAN single point with density of states (12 atoms, 220 k-points, 1,440-point k-mesh for the density of states): 93 s on 16 vCPUs (AMD EPYC)."]}}